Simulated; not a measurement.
{"formula": "TlI", "space_group": "Pm-3m", "property": "the optical frequencies, with the atoms that move in each", "method": {"name": "lattice dynamics at Γ, starting from the crystal as relaxed in LDA", "program": "our DFT code", "run_in": "LDA", "as_run": ["Our DFT code calculated the vibrations at Γ by perturbation theory in LDA, for the relaxed crystal."], "in_general": "The harmonic frequencies at the zone centre of the primitive cell are calculated in the ground state's own method and magnetic order, for a metal or an insulator. They leave out the longitudinal shift, anharmonicity and the rest of the zone, so they can't show that a crystal is stable. Against 15 or more crystals' measurements, r²SCAN's and HSE06's highest frequency was typically 2 or 3% off, more if soft. Our DFT code gives the force constants, or VASP the forces on displaced atoms, from which our own scripts take them. The scripts impose the crystal's symmetry and the acoustic sum rule, and find the modes."}, "notes": ["Our DFT code calculated the vibrations at Γ by perturbation theory in LDA, for the relaxed crystal."], "values": {"lowest_optical_vibration_at_Γ_in_cm⁻¹": 37, "highest_vibration_at_Γ_without_the_longitudinal_shift_in_cm⁻¹": 37}, "structure": {"cell": {"a": 4.063}, "sites": [["Tl", "1a", 0, 0, 0], ["I", "1b", 0.5, 0.5, 0.5]], "relaxed_in": "LDA", "starting_structure": "a calculated one from the Materials Project"}, "notes_on_the_results": {"notes": ["Optical vibrations at Γ in cm⁻¹: 37 (×3). Its kinetic energy is 62% I and 38% Tl. In a polar crystal these are the transverse frequencies.", "Each element's frequency in cm⁻¹, if one of its atoms moved in every primitive cell, all in step, with the other atoms held, as a root mean square over sites and directions: Tl 23 and I 29. The root mean square of all the frequencies at Γ, with the three acoustic ones as zero, is 26 cm⁻¹."]}, "run_times": {"this_calculation": ["Our DFT code, LDA DFPT Γ-point phonons with their ground state (2 atoms, 256 k-points): 13 s on 4 vCPUs (Intel Xeon)."]}}